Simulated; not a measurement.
{"formula": "Sr6SbAs2P", "space_group": "P2_1/c", "property": "spin–orbit splittings at the band edges", "method": {"name": "r²SCAN with spin–orbit coupling", "program": "dft", "known_error": "In our tests on 11 semiconductors with no atom heavier than tellurium, r²SCAN's split-off energies were typically 5% under the measured ones (in Carrier and Wei, arXiv:cond-mat/0403409), while its gaps are usually too narrow, and its spin splittings have had only one test against measurement (Sakano et al., arXiv:1205.3005)."}, "notes": ["The bands, and so the gap, were made self-consistent with spin–orbit coupling, with no atom moved.", "The crystal has an inversion, which with time reversal keeps every level twofold, so no band's spins are split.", "Coordinates of k are in the reciprocal axes of the conventional cell.", "The remaining notes are on the crystal's structure and ground state.", "The gap in r²SCAN+rVV10 is typically 20 to 30% too narrow, by our tests."], "structure": {"cell": {"a": 7.833, "b": 8.307, "c": 13.471, "beta": 123.64}, "sites": [["Sr", "4e", 0.1329, 0.1625, 0.4569], ["Sr", "4e", 0.2088, 0.7059, 0.3915], ["Sr", "4e", 0.4165, 0.1011, 0.2628], ["Sb", "2a", 0, 0, 0], ["As", "4e", 0.2098, 0.0623, 0.7244], ["P", "2d", 0.5, 0, 0.5]], "relaxed_in": "r²SCAN+rVV10", "starting_structure": "a calculated one from the Alexandria database"}, "values": {"r²SCAN_gap_without_the_coupling_eV": 1.31, "r²SCAN_gap_with_the_coupling_eV": 1.25, "valence_top_at": "zone-boundary point k = (0.5, 0.5, −0.5)", "conduction_bottom_at": "Γ", "valence_spin_splitting_meV": 0, "valence_spin_splitting_coefficient_α_eV_Å": 0, "conduction_spin_splitting_meV": 0, "conduction_spin_splitting_coefficient_α_eV_Å": 0}, "ground_state": {"method": "r²SCAN+rVV10", "program": "dft", "energy_above_hull_meV_per_atom": 97, "magnetic_order": "none"}, "notes_on_the_results": {"notes": ["Without the coupling, neither edge is a threefold level that lies clear of the other bands, so no split-off energy is given."]}, "run_times": {"this_property": ["r²SCAN single point (20 atoms, 18 k-points): 27 s on 4 vCPUs (Intel Xeon).", "r²SCAN single point (20 atoms, 60 k-points): 25 s on 16 vCPUs (Intel Xeon).", "r²SCAN single point with band energies, 2 runs (20 atoms, 18 k-points): 14 s (bands at 27 k-points) and 16 s (bands at 55 k-points) on 16 vCPUs (AMD EPYC).", "r²SCAN+SOC single point with band energies (20 atoms, 18 k-points, with a search for the band edges over many further k-points): 40 s on 16 vCPUs (Intel Xeon).", "Together these used 27 vCPU-minutes."]}}